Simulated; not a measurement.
{"step": "Ru(C6H6)(chd)* → Ru(cyclo[CCHCHCHCHCH])(chd)* + H*", "covered_by": "NH*, 6 in the cell, or 3.8 a nm²", "abbreviations": {"chd": "1,3-cyclohexadiene, C6H8", "C6H6": "benzene, C6H6"}, "face": "Ru(0001)", "about": "Part of a network of reactions for the thermal atomic layer deposition of Ru on itself. The slab was cut from the crystal at rev-vdW-DF2's lattice (a = 2.711, c = 4.276 Å), and is 6.4 Å thick, with its lowest 50% of atoms held. In rev-vdW-DF2's tests of this slab with Cl, CO and an adatom, a finer k-mesh than the energies' moved an energy of adsorption by up to 0.01 eV (0.5%), a wider cell (where the site was the same) by 0.01 eV (0.6%), and more held layers by 0.07 eV (3.3%), where the percentages are of those energies' mean size.", "method": "Plane-wave PAW DFT in our DFT code. rev-vdW-DF2 made the structures and vibrations, from starts that learned potentials proposed, and r²SCAN+rVV10, optB88-vdW and RPBE are single points on those structures. optB88-vdW is close kin to rev-vdW-DF2, so their agreement shows little. RPBE has no dispersion, so it binds large fragments too weakly, to the slab and to each other. A star marks what is adsorbed. Energies are electronic, with no zero-point energy unless they say so. PET-MAD ran with D3 dispersion. The slab is Ru100, with its lowest 50 atoms held, in a cell of 1.59 nm² by 27.5 Å, with a dipole correction. Its k-mesh is 2×2 shifted for structures and 3×3 shifted for energies, which are extrapolated from a Gaussian smearing of 0.2 eV. Each energy had a search for lower electronic states. rev-vdW-DF2's also tested for a magnet, and the other methods have spin only where it found one. In a bond or a structure the slab's atoms are marked (s) and the layer's (l), and z is from the slab's highest atom under the layer alone. Atoms count as bonded within 1.22 times the sum of their covalent radii plus 0.1 Å, and hollows of different stacking aren't told apart. Wavenumbers are with the slab held still, so by the reduced mass the stretch of a bond to one of its atoms is too low, by up to about half where that atom is much the lighter. The layer is held still too, so the stretch of a heavy atom's bond to one of its light atoms can be several times too low. The layer's copies are spectators, and whatever the equation names is added to them. Every structure has that same count, which stay whole on the slab but are arranged anew, and its energy is taken against the layer alone, as its own search arranged it, which needn't be the lowest way. What is added can squeeze the spectators into the rest of a small cell, which can cost more than on a wide face at this coverage. Only a metal atom that is added, bare or in a complex, may bond to spectators, and not if one of its ligands is their like. Any other bond to one counts as another species, and so as another step. Whether such a layer would form, or last at a process's temperature, isn't tested here. Each reactant and product is at its lowest found, in a cell of its own with the whole layer. But Ru(C6H6)(chd)* was sought by landing the free molecule, so a lower form may lie behind a barrier. A path may pass through such a form, and the values still count from the given one.", "the_layer_alone_in_rev-vdW-DF2": {"copies_by_their_bonds": {"N to 3 Ru": 6}}, "search": "The learned potential PET-MAD began 18 scans and 40 guesses with the bonds half made, tried tops in 64 further arrangements of the spectators, and refined the lowest. DFT tried 3 of its lowest paths, and a lower one may exist. Moves between sites, of the spectators too, are taken to be faster than the step.", "known_errors": ["Against 15 barriers of small molecules on Ru, Rh, Ir and NiAl, derived from measurements (three are those of functionals that match molecular beams, one of them RPBE), the mean absolute error was 0.41 eV (46% of the mean size) in rev-vdW-DF2, 0.50 (55%) in r²SCAN+rVV10, 0.35 (39%) in optB88-vdW and 0.16 (18%) in RPBE. On average rev-vdW-DF2 put the 7 from the gas 0.56 eV (77%) too low, the 5 splittings on the surface 0.29 eV (31%) too low and the 3 recombinations 0.28 eV (22%) too high. In rev-vdW-DF2, 29 differences between them of over 0.2 eV (0.87 on average) were 58% off, and 86% had the right sign. So rev-vdW-DF2 missed our pass mark (0.2 eV and 25%, with differences under 50% off and 85% right in sign). RPBE met it. Trends between faces are barely tested. No measured case had a halogen, a precursor or a large ligand, or was on Mo or a silicide.", "In all 26 whole reactions that were checked against tabulated enthalpies (of metal halides, carbonyls and RuO₄), all four methods put the way from the gaseous precursor to the film too far uphill, by a mean 1.6 to 1.9 eV a molecule (47% to 57% of the mean size). Their spread doesn't show this error, and how it's shared among the steps is unknown.", "That check is of clean faces. Among spectators only two values were checked, water's binding among O on Ru and CO's barrier to burning among O on Rh (with 0.44 of a layer, against the measured 0.5), and the mean absolute error was 0.18 eV (20% of the mean size) in rev-vdW-DF2, 0.33 (37%) in r²SCAN+rVV10, 0.18 (21%) in optB88-vdW and 0.27 (30%) in RPBE. These are too few for a pass.", "A lower arrangement may exist. A fragment that is no step's reactant has seldom had such a start.", "Of 161 random states and tops on covered faces, a search twice as long from another seed found one lower by over 0.1 eV for 29 (18%), by 1.12 eV at most, and only a higher one for 25. It found one for 1 of the 2 that had none.", "In 14 random cases with no spin in the narrower cells, VASP's r²SCAN+rVV10 gave the saddles' heights over their two ends within 0.008 eV of this program's on average (1.0% of their mean size), and 0.04 eV at worst."], "outcome": "The top is a saddle that was converged on DFT's forces, with a negative curvature along its mode. DFT relaxations from its two sides gave the structures before and after it. Those could stop at 0.05 eV/Å, so either may be a shelf and no true minimum.", "top_above_the_reactants_eV": {"covered": {"rev-vdW-DF2": 0.78, "r²SCAN+rVV10": 0.85, "optB88-vdW": 0.75, "RPBE": 0.47, "range": "0.38 eV, 53% of their mean size (0.10 eV without RPBE)"}, "clean": {"rev-vdW-DF2": 0.69, "r²SCAN+rVV10": 0.74, "optB88-vdW": 0.68, "RPBE": 0.53}}, "top_above_the_free_molecule_eV": {"covered": {"rev-vdW-DF2": -0.35, "r²SCAN+rVV10": -0.64, "optB88-vdW": -0.3, "RPBE": 1.38, "range": "2.02 eV, 303% of their mean size (0.34 eV without RPBE)", "signs": "differ, but only by RPBE's"}, "clean": {"rev-vdW-DF2": -1.06, "r²SCAN+rVV10": -1.41, "optB88-vdW": -0.97, "RPBE": 0.73}}, "rise_of_the_top_from_the_clean_face_eV": {"rev-vdW-DF2": 0.71, "r²SCAN+rVV10": 0.77, "optB88-vdW": 0.67, "RPBE": 0.65, "range": "0.12 eV, 17% of their mean size (0.10 eV without RPBE)", "signs": "agree"}, "rates": {"about": "By transition-state theory, at kT/h over the highest in free energy of the top and the two sides, with no tunnelling, diffusion or count of equivalent paths. Where two fragments meet, a constant is per site, and is to be multiplied by both coverages. The adsorbate's atoms vibrate harmonically on a rigid slab, with imaginary modes and those under 50 cm⁻¹ raised to that, which understates the entropy of what is loosely bound. They leave out the layer's own vibrations and the entropy of its arrangements. The products apart have no energy here, so no rise to them is counted.", "°C": [200, 300, 400], "forward": {"rev-vdW-DF2_zero_point_change_to_the_top_eV": -0.13, "rev-vdW-DF2_prefactor_over_the_top_at_300_°C_per_s": "8.1e+12", "log10_rate_constant_per_s": {"rev-vdW-DF2": [5.9, 7.2, 8.1], "r²SCAN+rVV10": [5.2, 6.6, 7.6], "optB88-vdW": [6.3, 7.5, 8.3], "RPBE": [9.2, 9.9, 10.4], "range": [4.0, 3.3, 2.8], "range_without_RPBE": [1.1, 0.9, 0.7]}}, "from_the_gas": {"about": "Of an ideal gas that is trapped at every collision, and then either leaves or takes this step, on 15 sites a nm². It assumes a free way to where the path begins, which may be a ready hole in the layer, so the real chance may be orders of magnitude lower.", "collisions_per_site_and_s_at_10_Pa": [5000.0, 4600.0, 4200.0], "log10_chance_per_collision_if_the_way_in_is_free": {"rev-vdW-DF2": [-0.1, -0.5, -0.9], "r²SCAN+rVV10": [0.0, 0.0, 0.0], "optB88-vdW": [-0.3, -0.8, -1.2], "RPBE": [-18.0, -15.5, -13.8], "range": [18.0, 15.5, 13.8], "range_without_RPBE": [0.3, 0.8, 1.2]}}}, "in_rev-vdW-DF2": {"apart": {"Ru(C6H6)(chd)*": "C to 1 Ru (×4)"}, "along_the_path": {"before": {"eV_against_the_top_on_the_structures_mesh": -0.67, "parting_C16–H17_Å": 1.09, "bonded": "C to 1 Ru (×3)"}, "top": {"eV_against_the_top_on_the_structures_mesh": 0.0, "parting_C16–H17_Å": 1.54, "bonded": "C to 3 Ru; H to 1 Ru; C to 1 Ru (×2)"}, "after": {"eV_against_the_top_on_the_structures_mesh": -0.67, "parting_C16–H17_Å": 2.64, "bonded": "C to 2 Ru; H to 3 Ru; C to 1 Ru (×2)"}}, "at_the_top": {"bonds_to_the_slab_Å": {"C16–Ru(s)": [2.08, 2.46, 2.5], "H17–Ru(s)": [1.67], "C18–Ru(s)": [2.37], "C26–Ru(s)": [2.38]}, "own_bonds_Å": {"Ru1–C2": 2.15, "Ru1–C4": 2.15, "C2–C4": 1.43, "Ru1–C6": 2.17, "C4–C6": 1.44, "C6–C8": 1.52, "C8–C11": 1.54, "Ru1–C14": 2.17, "C2–C14": 1.44, "C11–C14": 1.52, "Ru1–C16": 2.35, "Ru1–C18": 2.25, "C16–C18": 1.47, "Ru1–C20": 2.19, "C18–C20": 1.44, "Ru1–C22": 2.24, "C20–C22": 1.42, "Ru1–C24": 2.19, "C22–C24": 1.42, "Ru1–C26": 2.24, "C16–C26": 1.47, "C24–C26": 1.43}, "bader_charge_e": -0.26, "bader_charges_e": {"Ru1": 0.63, "C2": -0.11, "C4": -0.11, "C6": -0.1, "C8": 0.06, "C11": 0.06, "C14": -0.1, "C16": -0.24, "C18": -0.17, "C20": -0.08, "C22": -0.07, "C24": -0.07, "C26": -0.19}, "work_function_eV": {"the_layer_alone": 4.18, "with_it": 3.8}, "wavenumbers_cm-1": "746i 23 30 34 48 60 106 112 140 158 188 261 304 342 356 361 385 402 426 435 439 514 549 561 581 610 618 732 755 787 806 810 823 838 859 869 882 889 890 916 953 980 980 996 998 1009 1052 1094 1107 1113 1123 1163 1169 1222 1239 1289 1297 1310 1346 1352 1383 1409 1414 1435 1435 1438 1451 1789 2889 2903 2950 2965 2969 2983 3015 3018 3043 3059 3076 3080 3104", "to_the_nearest_spectators_Å": ["H25–H(l) 2.64", "H17–N(l) 2.94", "H5–H(l) 3.30"], "structure_Å": "Ru1 0.00 0.00 3.98; C2 0.85 1.73 4.93; H3 1.49 2.41 4.36; C4 -0.57 1.84 4.92; H5 -1.08 2.62 4.35; C6 -1.25 0.76 5.58; H7 -2.34 0.71 5.43; C8 -0.77 0.26 6.93; H9 -1.11 0.95 7.73; H10 -1.24 -0.71 7.14; C11 0.77 0.14 6.94; H12 1.21 0.76 7.74; H13 1.07 -0.90 7.15; C14 1.34 0.55 5.59; H15 2.40 0.32 5.45; C16 0.02 0.03 1.64; H17 0.20 1.57 1.61; C18 -1.28 -0.41 2.17; H19 -2.15 0.25 2.08; C20 -1.36 -1.49 3.12; H21 -2.34 -1.77 3.51; C22 -0.20 -2.19 3.54; H23 -0.27 -3.02 4.24; C24 1.08 -1.71 3.13; H25 1.98 -2.17 3.53; C26 1.21 -0.63 2.20; H27 2.19 -0.15 2.09; Ru(s) 1.40 -1.07 -0.13; Ru(s) 0.07 1.28 -0.03; Ru(s) -1.31 -1.09 -0.10; H(l) 4.16 -2.66 2.12; N(l) 0.16 4.47 1.15; H(l) -2.77 4.46 2.19"}}, "notes": ["In RPBE the reactant lies above the free molecule at this structure, so barriers and rates from that state mean little there."], "doubts": ["The barrier to getting through the layer from the gas has no estimate here, and may be what limits this step."], "run_times": ["a search for a fragment's layers with the learned potential PET-MAD (162 atoms): 2,599 s on 16 vCPUs (AMD EPYC).", "anneals by molecular dynamics, and relaxations with a learned potential, and not DFT (112 atoms): 93 s on one shared H100.", "relaxations with a learned potential, and not DFT (112 atoms): 1 s on one shared H100.", "rev-vdW-DF2 relaxation of a slab in our DFT code, 4 runs (112 atoms): 84 to 139 s each on 16 vCPUs (AMD EPYC).", "rev-vdW-DF2 single point on a slab in our DFT code, with a search for lower electronic states, 4 runs (112 to 139 atoms): 53 to 1,469 s each on 16 vCPUs (AMD EPYC, Intel Xeon).", "a search for a fragment's poses with the learned potential PET-MAD (127 atoms): 364 s on 16 vCPUs (AMD EPYC).", "a search for a step's saddles with the learned potential PET-MAD, 2 runs (127 to 139 atoms): 897 to 1,033 s each on 16 vCPUs (AMD EPYC).", "a search for a fragment's poses among spectators with the learned potential PET-MAD (139 atoms): 388 s on 16 vCPUs (Intel Xeon).", "rev-vdW-DF2 search for a saddle and its ends in our DFT code, with the learned potential PET-MAD choosing the steps (139 atoms): 4,016 s on 16 vCPUs (Intel Xeon).", "r²SCAN+rVV10 single point on a slab in our DFT code, with a search for lower electronic states, 2 runs (112 to 139 atoms): 317 to 627 s each on 16 vCPUs (AMD EPYC).", "optB88-vdW single point on a slab in our DFT code, with a search for lower electronic states, 2 runs (112 to 139 atoms): 142 s each on 16 vCPUs (AMD EPYC).", "RPBE single point on a slab in our DFT code, with a search for lower electronic states, 2 runs (112 to 139 atoms): 80 to 320 s each on 16 vCPUs (AMD EPYC, Intel Xeon).", "rev-vdW-DF2 force constants of an adsorbate by finite differences in our DFT code, 5 runs (139 atoms): 1,833 to 3,499 s each on 16 vCPUs (AMD EPYC, Intel Xeon)."]}